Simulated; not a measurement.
{"formula": "BaDyFe4O7", "space_group": "P1", "property": "a calculation that gave no result", "of": {"calculation": "the spins' linear response", "settings": {"transition": "Curie", "functional": "r2SCAN"}}, "method": {"name": "the spins' linear response, for the crystal as relaxed in r²SCAN+U (U = 2.5 eV on Fe)", "program": "our DFT code"}, "notes": ["The remaining notes are on the crystal's structure and ground state.", "Dy is calculated as trivalent, with its 4f electrons held in the core, so their moment and levels are left out. Its PAW file is pslibrary's, regenerated with an added f projector that was set by agreement with VASP.", "In our tests on oxides, the gap in r²SCAN with a U missed measured ones by 0.5 eV on average, and was about as often too wide as too narrow.", "r²SCAN+U can choose the wrong magnetic order, or give one to a crystal that really has none.", "With a U, an order of the d orbitals can distort a crystal far more than it really does."], "caution": "The crystal's structure or ground state is in some doubt; see the notes after the results.", "structure": {"cell": {"a": 6.166, "b": 6.319, "c": 6.326, "alpha": 118.41, "beta": 118.28, "gamma": 91.64}, "sites": [["Ba", "1a", 0, 0, 0], ["Dy", "1a", 0.2619, 0.759, 0.4994], ["Fe", "1a", 0.1282, 0.3603, 0.7472], ["Fe", "1a", 0.6144, 0.8694, 0.2494], ["Fe", "1a", 0.6202, 0.3909, 0.7], ["Fe", "1a", 0.6507, 0.3621, 0.2404], ["O", "1a", 0.0023, 0.0027, 0.5671], ["O", "1a", 0.0175, 0.5271, 0.0004], ["O", "1a", 0.0407, 0.4389, 0.4701], ["O", "1a", 0.4431, 0.0303, 0.4478], ["O", "1a", 0.5023, 0.4904, 0.981], ["O", "1a", 0.5359, 0.9899, 0.9817], ["O", "1a", 0.5822, 0.5855, 0.53]], "relaxed_in": "r²SCAN+U (U = 2.5 eV on Fe)", "starting_structure": "a calculated one from the Materials Project"}, "ground_state": {"method": "r²SCAN+U", "program": "our DFT code", "energy_above_hull_meV_per_atom": 50, "magnetic_order_without_4f_moments": "ferrimagnetic", "kind_of_order_is_decided_in_this_method": false}, "notes_on_the_results": {"notes": ["The calculation in r²SCAN gave no ordering temperature. The response leaves out the U with which the crystal was relaxed. In this calculation its electrons settled in a metallic state, which is probably not their lowest, so there are no values.", "The remaining notes are on the crystal's structure and ground state.", "The crystal's relaxation began in space group I-4 with 13 atoms in the primitive cell, and didn't keep that symmetry.", "Another structure of this formula, one from the Materials Project in space group P2_1, lies 5 meV per atom below the crystal.", "The lowest calculated mixture of competing phases rests on the fitted energy of Fe, with which that metal's compounds are usually off by 0.1 eV for each of its atoms, and seldom by over 0.3. Alloys and other metal-rich compounds of Fe are left out in r²SCAN+U, and one of them might lower the mixture.", "The magnetic order is undecided, since the lowest states are too close to rank with confidence."]}, "run_times": {"this_calculation": ["Our DFT code, r²SCAN single point (26 atoms, 60 k-points, spin-polarised, light settings): 85 s on 16 vCPUs (AMD EPYC)."]}}